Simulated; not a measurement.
{"formula": "ZnAs2O4", "space_group": "P2_1/c", "property": "point defect", "of": {"defect": "F on O's site", "site": ["O", "4e", 0.496, 0.2372, 0.6936]}, "method": {"name": "r²SCAN+rVV10 supercell at one k-point, searched from several starting structures in PBEsol, corrected for its size, and set against HSE06's band edges", "program": "VASP 6.6.1, with our DFT code for the band edges and the permittivity, and pydefect 0.10.1 for the correction", "known_error": "Twenty donors' levels were 0.15 eV from measured ones on average, but the seven deeper than 0.1 eV were 0.4 off and the worst 1.4; formation energies were 0.5 eV off for Schottky and Frenkel pairs, nearly all in halides, and a like calculation of neutral oxygen vacancies was 0.8 eV off."}, "notes": ["Charges from +1 to −1 were calculated, in a supercell of 112 atoms whose images lie 10.0 Å apart. There, at one mean-value k-point, away from Γ, VASP relaxed 13 defect structures with PBEsol, and then, with r²SCAN+rVV10, the best at each charge that the defect held. A relaxation stops, often at its first step in the second functional, once it is predicted to gain under 4 meV more in the first or 8 meV in the second, and that gain is counted. One that runs out of steps may have up to 50 meV left. The size correction (after Kumagai and Oba) uses a static permittivity of 6.7 to 9.8 by axis. Of three sites it is on the one that is lowest at a charge of +1, by 0.03 and 0.30 eV in PBEsol. Its other charges were started only there, and on another site its levels may differ. Of the four sites that O has, only three were calculated.", "The remaining notes are on the crystal's structure and ground state.", "The gap in r²SCAN+rVV10 is typically 20 to 30% too narrow, by our tests."], "caution": "Some of these results are doubtful; see the notes after them.", "structure": {"cell": {"a": 4.531, "b": 4.989, "c": 17.469, "beta": 91.07}, "sites": [["Zn", "4e", 0.2452, 0.0122, 0.2487], ["As", "4e", 0.0094, 0.7267, 0.0906], ["As", "4e", 0.4926, 0.7175, 0.9068], ["O", "4e", 0.0093, 0.2346, 0.8091], ["O", "4e", 0.1097, 0.6204, 0.9117], ["O", "4e", 0.3915, 0.6295, 0.0836], ["O", "4e", 0.496, 0.2372, 0.6936]], "relaxed_in": "r²SCAN+rVV10", "starting_structure": "a measured one from the Crystallography Open Database"}, "values": {"host_band_gap_eV": 4.84, "stable_charges": [1, 0, -1], "transition_levels": [{"charges": "+1/0", "above_valence_band_eV": 3.06, "below_conduction_band_eV": 1.78}, {"charges": "0/-1", "above_valence_band_eV": 3.47, "below_conduction_band_eV": 1.37}], "formation_energy_with_fermi_level_at_valence_band_top_eV": {"+1": -1.29, "0": 1.78, "-1": 5.25}, "formation_energy_with_fermi_level_in_mid_gap_eV": 1.13, "growth_for_these_energies": {"favours_the_defect": "most", "chemical_potentials_from_elements_at_0_K_eV": {"F": -3.23, "O": -2.17}, "in_equilibrium_with": ["elemental As", "solid As₂O₃ from the Materials Project", "solid ZnF₂ from the Materials Project"]}, "unpaired_electrons": {"+1": 0, "0": 1, "-1": 0}, "capture_of_a_carrier": {"charge_before": 0, "captures": "hole", "zero_phonon_line_eV": 3.06, "relaxation_energy_eV": 1.27, "mean_phonon_energy_meV": 51, "huang_rhys_factor": 24.6, "classical_barrier_to_nonradiative_capture_eV": 0.64, "emission_peak_if_radiative_eV": 1.8, "emission_width_at_300_K_eV": 0.69}}, "ground_state": {"method": "r²SCAN+rVV10", "program": "our DFT code", "energy_above_hull_meV_per_atom": 0, "magnetic_order": "none"}, "notes_on_the_results": {"notes": ["Aligned by the mean electrostatic potential, HSE06's valence-band top lies 0.53 eV below r²SCAN+rVV10's, and its conduction-band bottom 0.38 eV above r²SCAN+rVV10's, whose gap is 3.93 eV with the supercell's settings. Unless it is said below, a deep level stays put while those edges move, so its depth changes by that edge's shift.", "At a charge of +1, it has 1 As at 2.00 Å and 2 Zn at 2.15 to 2.22 Å, where O had 1 As at 1.76 Å and 2 Zn at 1.96 Å. At a charge of 0, with one unpaired electron and 66% of the atoms' spin on one As, it has 2 Zn at 1.94 Å, where O had 1 As at 1.76 Å and 2 Zn at 1.96 Å (of which 1 As is now 2.58 Å away), and lies 0.4 Å off the site. At a charge of −1, it has 2 Zn at 1.92 Å, where O had 1 As at 1.76 Å and 2 Zn at 1.96 Å (of which 1 As is now 2.89 Å away), and lies 0.3 Å off the site, and one As atom has moved 0.9 Å away from the defect's site.", "At a charge of 0 the defect can capture a hole from the valence-band top, which frees 3.06 eV. The atoms then move, by 5.9 amu^½ Å in mass-weighted distance, and give 1.27 eV to phonons, so the emission peaks at 1.80 eV. Of that relaxation, 0.13 eV is the correction for the cell's size, mostly for the ions' polarisation beyond it. The motion and its forces are only those within the cell. By the forces that set off that motion, the phonons' mean energy is 51 meV, and so the Huang–Rhys factor is 25. That makes the band 0.60 eV wide at half its height in the cold, and 0.69 eV at 300 K. The two states' parabolas cross 0.64 eV up, which is the classical barrier to capture without light. Any error in HSE06's gap passes into these energies. Stiff modes rule the phonons' mean energy, so the Huang–Rhys factor is a lower bound. The hole is taken from its band's edge, though by this method it first traps itself in this crystal, by 0.39 eV, which would lower the zero-phonon line by as much. In our tests in GaN, this method's emission peaks were 0.15 to 0.9 eV too low.", "F₂ and O₂ are taken as no richer than at 1000 K and 1 bar, and all else is at 0 K. With the Fermi level less than 1.29 eV above the valence-band top its energy is below zero, so it would form until it had pushed the Fermi level back.", "Only the nearest neighbours are listed, so longer bonds may be left out. HSE06 often makes so wide a gap too narrow, by a few tenths of an eV or, in the widest, by over 2 eV, so levels may lie further from one edge or both than is given, and one just inside the true gap may be missed. The edges' error also passes into the formation energies of charged states, and of those with a shallow or localised carrier.", "The remaining notes are on the crystal's structure and ground state.", "An estimate puts this formula's other structure higher. It rests on a stored DFT result in our DFT code's r²SCAN+D4, shifted by a fit to the scale of our DFT code's r²SCAN+rVV10. Only the shift depends on a structure that a learned potential relaxed."]}, "run_times": {"this_property": ["Our DFT code, r²SCAN single point, 2 runs (28 atoms): 12 s (24 k-points) and 58 s (96 k-points) on 4 vCPUs (Intel Xeon).", "Our DFT code, r²SCAN single point with band energies, 4 runs (28 atoms): from 17 s (50 k-points, bands at 4 k-points) to 98 s (24 k-points, bands at 32 k-points) on 4 vCPUs, summing to 4.3 min.", "Our DFT code, HSE06 single point with band energies (28 atoms, 18 k-points, bands at 2 k-points): 3.2 min on 16 vCPUs (Intel Xeon Platinum 8124M).", "Our DFT code, r²SCAN DFPT Γ-point phonons, permittivity and Born charges with their ground state (28 atoms, 24 k-points, further k-points of its own for the field's response): 3.6 min on 4 vCPUs (AMD EPYC).", "pydefect, finite-size charge corrections, 14 runs: 2 to 4 s each on 4 vCPUs (AMD EPYC), summing to 45 s.", "Its runs, timed or not, include those on the perfect crystal, and any on an element, but not those behind its hull of competing phases."]}}